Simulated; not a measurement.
{"formula": "Sc2Ag", "space_group": "Pnma", "property": "relaxed structure and formation energy", "method": {"name": "r²SCAN", "program": "dft", "known_error": "On alloys and other crystals with few anions or none in our tests, it missed measured formation enthalpies by 0.05 eV per atom and volumes by 1.5% on average. Its competing phases and elements may have used any of our builds. Put on one zero, their energies agreed within 0.13 meV per atom in nine of ten, but about one magnetic run in fifty ended in another state."}, "notes": ["A learned potential took the relaxation's first steps, and DFT finished it. No distortion of lower symmetry was looked for, except any that an order of spins or orbitals brings, so the crystal may be unstable against one.", "The hull is built from a list of measured and predicted phases of these elements, in the same method. Most of those were relaxed by a learned potential and then loosely by DFT, which in a few left the potential's cell as it was.", "In our tests the cohesive energies of 22 transition metals missed by 0.4 eV per atom on average, and a compound carries its elements' errors in proportion.", "The states at the Fermi level are averaged over about 0.1 eV.", "A label such as Sc1 counts that element's sites, in the structure's order.", "The formation energy is relative to hcp Sc (ferromagnetic in r²SCAN, unlike the real metal; the moments lower that metal by about 40 meV per Sc atom) and fcc Ag."], "structure": {"cell": {"a": 6.442, "b": 4.773, "c": 8.472}, "sites": [["Sc", "4c", 0.0188, 0.25, 0.1928], ["Sc", "4c", 0.1574, 0.25, 0.5763], ["Ag", "4c", 0.2348, 0.25, 0.9003]], "relaxed_in": "r²SCAN", "before_relaxation": {"source": "a calculated one from the Open Quantum Materials Database", "space_group": "Pnma", "cell": {"a": 6.365, "b": 4.766, "c": 8.568}, "sites": [["Sc", "4c", 0.0189, 0.25, 0.1973], ["Sc", "4c", 0.1625, 0.25, 0.5742], ["Ag", "4c", 0.23, 0.25, 0.8994]]}}, "values": {"formation_energy_eV_per_atom": -0.194, "energy_above_hull_meV_per_atom": 0, "cohesive_energy_eV_per_atom": 3.84, "band_gap_eV": 0.0, "states_at_fermi_level_per_eV_per_atom": 0.72, "unenhanced_sommerfeld_coefficient_mJ_per_K2_per_mol_of_atoms": 1.7, "density_g_per_cm3": 5.04, "volume_Å3_per_atom": 21.71, "magnetic_order": "none", "dimensions_of_bonding": 3, "is_polar": false, "nearest_neighbours_Å": {"Sc–Ag": 2.73}, "neighbours": {"Sc1": "5 Ag (1 at 2.84, 2 at 3.00 and 2 at 3.36 Å) and 8 Sc at 3.26 to 3.37 Å", "Sc2": "4 Ag (1 at 2.73, 1 at 2.79 and 2 at 2.90 Å) and 8 Sc at 3.26 to 3.39 Å", "Ag": "9 Sc (7 at 2.73 to 3.00 and 2 at 3.36 Å)"}, "lowest_mixture_of_other_formulas": [{"formula": "ScAg", "space_group": "Pm-3m", "share_of_atoms": 0.667, "formation_energy_eV_per_atom": -0.266, "structure_is_from": "the Materials Project"}, {"formula": "Sc", "share_of_atoms": 0.333}], "energy_above_that_mixture_meV_per_atom": -17}, "notes_on_the_results": {"notes": ["Another structure of this formula, one from Alexandria in space group Fd-3m, lies 1 meV per atom below the crystal, which counts as a tie, and has nearly the same volume.", "The relaxed crystal is itself among the listed phases, one built by analogy with a form of Sc₂Au.", "No lower state came from starting with parallel or opposed spins."]}, "run_times": {"relaxation_and_ground_state": ["The learned potential PET-MAD, first guess at the structure, which DFT may not use (12 atoms): 10 s on 4 vCPUs (AMD EPYC).", "r²SCAN single point, 9 runs (12 atoms): from 12 s (120 k-points, light settings) to 67 s (120 k-points, spin-polarised, light settings) on 4 vCPUs (AMD EPYC), summing to 4.1 min.", "r²SCAN single point, 4 runs: from 10 s (12 atoms, 120 k-points, spin-polarised, light settings) to 38 s (24 atoms, 72 k-points, spin-polarised, light settings) on 16 vCPUs (AMD EPYC), summing to 95 s.", "r²SCAN relaxation (12 atoms, 144 k-points, 5 steps): 12 s on 16 vCPUs (AMD EPYC).", "r²SCAN single point with band energies (12 atoms, 168 k-points, bands at 176 k-points): 15 s on 16 vCPUs (AMD EPYC).", "Together these used 50 vCPU-minutes."]}}